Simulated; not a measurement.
{"formula": "K2VI5", "space_group": "C2", "property": "magnetic ground state among collinear orders", "method": {"name": "r²SCAN+U+rVV10 (U = 1 eV on V)", "program": "dft", "known_error": "On oxides and halides with a U in our tests, it told rightly whether a magnet has a net moment or is an antiferromagnet in 158 of 184, missed measured ordered moments by 0.3 μB on average, and gave an order to 10 of 11 that really have none. Its competing phases and elements may have used any of our builds. Put on one zero, their energies agreed within 0.13 meV per atom in nine of ten, but about one magnetic run in fifty ended in another state."}, "notes": ["The moments are spins alone, and a site's is that within a sphere whose radius is about 0.4 of its atom's shortest bond.", "A label such as I1 counts that element's sites, in the structure's order.", "The values with spin–orbit coupling rest on a further run, with no atom moved and the spins started along c. All the others leave it out.", "In our tests on five chlorides and bromides, the gap in r²SCAN with a U was up to 1.5 eV too narrow.", "With spin–orbit coupling a gap in r²SCAN+U+rVV10 is usually too narrow, so it needn't be nearer the real one than the gap without."], "caution": "Some of these results are doubtful; see the notes after them.", "values": {"magnetic_order": "antiferromagnetic", "kind_of_order_is_decided_in_this_method": true, "net_moment_μB_per_formula_unit": 0.0, "site_moments_μB": {"V": [2.0, -2.0], "I1": [0.05, -0.05], "I2": [0.05, -0.05]}, "with_spin_orbit": {"sizes_of_spin_moments_μB": {"V": 2.01}}, "without_it_on_the_same_k_points": {"sizes_of_spin_moments_μB": {"V": 2.0}}, "list_of_orders": [{"order": "the ground state's order (spins opposed in none of the V–V pairs at 7.14 Å, all at 8.04 Å and none at 8.27 Å)", "energy_meV_per_magnetic_atom": -1.3}, {"order": "spins opposed in none of the V–V pairs at 7.14 Å, none at 8.04 Å and all at 8.27 Å", "energy_meV_per_magnetic_atom": -1.0}, {"order": "spins opposed in all of the V–V pairs at 7.14 Å, half at 8.04 Å and half at 8.27 Å", "energy_meV_per_magnetic_atom": -0.9}, {"order": "parallel spins", "energy_meV_per_magnetic_atom": 0}]}, "structure": {"cell": {"a": 14.401, "b": 7.143, "c": 8.489, "beta": 123.96}, "sites": [["K", "4c", 0.223, 0, 0.7562], ["V", "2a", 0, 1.0068, 0], ["I", "2a", 0, 0.6399, 0], ["I", "4c", 0.0258, 0.1811, 0.2972], ["I", "4c", 0.2362, 0.0085, 0.1845]], "relaxed_in": "r²SCAN+U+rVV10 (U = 1 eV on V)", "starting_structure": "a calculated one from the Alexandria database"}, "ground_state": {"method": "r²SCAN+U+rVV10", "program": "dft", "energy_above_hull_meV_per_atom": 91}, "notes_on_the_results": {"notes": ["By their coarse meshes of k-points, the list's energies can be several meV off.", "Spins are parallel out to 7.14 Å, and opposed in all of the V–V pairs at 8.04 Å and in none at 8.27 Å. With its spins parallel, the net moment is 2.00 μB per formula unit, which counts the spin outside the spheres too. The spins lie 7.1 Å or more apart and hardly couple, so they would be paramagnetic at all but the lowest temperatures.", "This is the lowest state found from six collinear starts. The list's distances and energies, per V, are from rougher runs with fewer k-points, on the structure relaxed from parallel spins. With the full k-points, and relaxed only where that promised a gain, this state lies 1.3 meV per V below parallel spins. Relaxing this order promised next to no gain, so its structure is the one to which the parallel start relaxed. The list leaves out further states, from 0.0 up.", "The electrons with a U may settle in several states, and this is the lowest that a search found in this cell."]}}